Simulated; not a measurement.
{"formula": "Cs3Ac(AsO4)2", "space_group": "P-3m1", "property": "electric field gradients and quadrupole couplings", "method": {"name": "r²SCAN", "program": "dft", "known_error": "In our tests on 74 crystals, 83 quadrupole couplings of various elements lay typically 10% from the measured ones, and within 25% four times in five, though small ones can be far off."}, "notes": ["The gradients are for atoms at rest. Vzz is the tensor's principal value of largest size. A coupling is the size of eQVzz/h, for the isotope's tabulated quadrupole moment Q (Stone, IAEA, INDC(NDS)-0833, 2021). A site's number counts its element's sites in the structure's order.", "We haven't compared a gradient at Ac with measurement, so the known error doesn't cover it.", "The values leave out spin–orbit coupling.", "The remaining notes are on the crystal's structure and ground state.", "The gap in r²SCAN is typically 20 to 30% too narrow, by our tests."], "values": {"sites": {"Cs1": {"Vzz_1e21_V_per_m2": 0.69, "asymmetry": 0.0, "isotope": "133Cs", "quadrupole_coupling_size_MHz": 0.057, "highest_NQR_line_MHz": 0.012}, "Cs2": {"Vzz_1e21_V_per_m2": 0.44, "asymmetry": 0.0, "isotope": "133Cs", "quadrupole_coupling_size_MHz": 0.037, "highest_NQR_line_MHz": 0.008}, "Ac": {"Vzz_1e21_V_per_m2": 6.08, "asymmetry": 0.0}, "As": {"Vzz_1e21_V_per_m2": -5.83, "asymmetry": 0.0, "Vzz_axis": "along c (towards a neighbouring O)", "isotope": "75As", "quadrupole_coupling_size_MHz": 43.9, "highest_NQR_line_MHz": 21.9}, "O1": {"Vzz_1e21_V_per_m2": 12.7, "asymmetry": 0.0, "isotope": "17O", "quadrupole_coupling_size_MHz": 7.86, "highest_NQR_line_MHz": 2.36}, "O2": {"Vzz_1e21_V_per_m2": 11.8, "asymmetry": 0.0, "isotope": "17O", "quadrupole_coupling_size_MHz": 7.29, "highest_NQR_line_MHz": 2.19}}}, "structure": {"cell": {"a": 6.235, "c": 8.689}, "sites": [["Cs", "1a", 0, 0, 0], ["Cs", "2d", "1/3", "2/3", 0.2537], ["Ac", "1b", 0, 0, 0.5], ["As", "2d", "1/3", "2/3", 0.7365], ["O", "2d", "1/3", "2/3", 0.9278], ["O", "6i", 0.1855, 0.8145, 0.6674]], "relaxed_in": "r²SCAN", "starting_structure": "a calculated one from the Alexandria database"}, "ground_state": {"method": "r²SCAN", "program": "dft", "energy_above_hull_meV_per_atom": 1, "magnetic_order": "none"}, "notes_on_the_results": {"notes": ["By Löwdin's projections, As's p orbital along the axis of Vzz holds 0.67 electrons, and the two across it 0.68 each on average. These counts move charge from anions to cations, so they compare only between sites with like neighbours, and to about 0.03 electron. In our tests an imbalance of under 0.2 electron followed the gradient poorly."]}, "run_times": {"this_property": ["r²SCAN single point with electric field gradients (14 atoms, 144 k-points): 17 s on 4 vCPUs (Intel Xeon).", "r²SCAN single point (14 atoms, 144 k-points): 25 s on 4 vCPUs (Intel Xeon).", "Together these used 2.8 vCPU-minutes."]}}